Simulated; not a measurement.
{"formula": "CaAlSi", "space_group": "P-6m2", "property": "plasma frequency and Fermi velocity", "method": {"name": "r²SCAN", "program": "The DFT code and BoltzTraP2 26.3.1", "known_error": "In our tests on 28 metals, its plasma frequencies missed the measured ones by 13% in the median and were mostly too high, most of all in the magnets Fe and FeSn, at 1.7 and 2.6 times the measured."}, "notes": ["BoltzTraP2 interpolated the bands from 240 irreducible k-points. The sums over the Fermi surface are at 300 K, without spin–orbit coupling. The plasma frequency is Drude's, unscreened. All electrons are taken to have one mean free path λ, which isn't calculated. Correlations that make electrons heavier are left out."], "values": {"plasma_frequency_eV": 4.33, "rms_fermi_velocity_1e5_m_per_s": 7.07, "resistivity_times_mean_free_path_1e-16_ohm_m2": 19.0, "lowest_plasma_frequency_eV": 3.53, "highest_plasma_frequency_eV": 4.68, "resistivity_times_mean_free_path_along_best_axis_1e-16_ohm_m2": 16.5, "resistivity_times_mean_free_path_along_worst_axis_1e-16_ohm_m2": 26.9}, "structure": {"cell": {"a": 4.193, "c": 4.396}, "sites": [["Ca", "1a", 0, 0, 0], ["Al", "1d", "1/3", "2/3", 0.5], ["Si", "1f", "2/3", "1/3", 0.5]], "relaxed_in": "r²SCAN", "starting_structure": "a calculated one from the Materials Project"}, "ground_state": {"method": "r²SCAN", "program": "dft", "energy_above_hull_meV_per_atom": 0, "magnetic_order": "none"}, "notes_on_the_results": {"notes": ["The plasma frequency is 4.68 eV in the ab plane and 3.53 along c, with a root mean square of 4.33.", "The resistivity times λ is 16.5 × 10⁻¹⁶ Ω m² in the ab plane and 26.9 along c, with a harmonic mean of 19.0."]}, "run_times": {"this_property": ["r²SCAN single point with band energies, 3 runs (3 atoms, 900 k-points): from 3 s (bands at 96 k-points) to 13 s (bands at 240 k-points) on 4 vCPUs (AMD EPYC), summing to 20 s.", "BoltzTraP2, band interpolation and Boltzmann transport, 2 runs (3 atoms, 2 bands): 7 s (96 irreducible k-points) and 7 s (240 irreducible k-points) on 4 vCPUs (AMD EPYC).", "Together these used 2.3 vCPU-minutes."]}}